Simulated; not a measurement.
{"formula": "NbWRh6", "space_group": "P-6m2", "property": "orbital make-up of the electronic states", "method": {"name": "r²SCAN, with Löwdin's projections of the states", "program": "our DFT code", "known_error": "In our tests on 61 crystals, our DFT code and VASP agreed within 0.05 eV on a centre and 1 point on a share nine times in ten, but another choice of orbitals often changes a share by 10 to 60% of itself, and typically moves a centre by 0.1 eV, or by 0.3 for an early metal's d and 0.7 for a metal's p."}, "notes": ["Our DFT code projects the states on free atoms' orbitals, made orthogonal by Löwdin's method, and our own script averages over energy, so counts and shares are approximate.", "A shell's centre is the mean energy of the middle 80% of its filled states, over all its element's atoms, and its marks are the means around their 10% and 90% points. Its count includes its share of the bonds, so a formally empty shell has one too.", "Energies are from the Fermi level, and states are counted down to −12 eV, or −17 for Nb 4d and W 5d. A shell may have gaps between its marks, so its centre is a mean and needn't be a level. Weight in a distant band can pull a mark far out, and the centre too.", "Densities of states are of both spins, and are converged to about 5%, except beside narrow peaks and in dips. Those at the Fermi level are averaged over about 0.1 eV, so beside a steep edge they take in its tail.", "The rest of the states lies in shells that aren't named, such as most elements' outer s, or in no orbital, as between the atoms. Most metals' empty p shells aren't projected on, so their neighbours' counts and shares take in part of that weight.", "These states are calculated without spin–orbit coupling, which would split W 5d."], "structure": {"cell": {"a": 5.483, "c": 4.373}, "sites": [["Nb", "1a", 0, 0, 0], ["W", "1d", "1/3", "2/3", 0.5], ["Rh", "3j", 0.5, 0.5, 0], ["Rh", "3k", 0.8308, 0.1692, 0.5]], "relaxed_in": "r²SCAN", "starting_structure": "a calculated one from the Open Quantum Materials Database"}, "values": {"filled_shells": {"Nb 4d": {"electrons_per_atom": 4.1, "centre_eV": -3.2, "lower_mark_eV": -5.7, "upper_mark_eV": -0.8}, "W 5d": {"electrons_per_atom": 4.7, "centre_eV": -3.36, "lower_mark_eV": -5.7, "upper_mark_eV": -0.9}, "Rh 4d": {"electrons_per_atom": 8.2, "centre_eV": -3.26, "lower_mark_eV": -5.5, "upper_mark_eV": -1.1}}, "states_at_the_fermi_level_per_eV_per_atom": 0.61, "mean_states_per_eV_per_atom_in_ranges_from_the_fermi_level": {"−1.5 to 0 eV": 0.91, "−0.3 to 0 eV": 0.58, "0 to 0.3 eV": 0.71, "0 to 1.5 eV": 0.76}, "shares_at_the_fermi_level_percent": {"Rh 4d": 81, "W 5d": 6, "Nb 4d": 5, "the rest": 8}, "states_at_the_fermi_level_per_eV_per_atom_of_its_element": {"Nb 4d": 0.22, "W 5d": 0.31, "Rh 4d": 0.66}}, "ground_state": {"method": "r²SCAN", "program": "our DFT code", "energy_above_hull_meV_per_atom": 0, "magnetic_order": "none"}, "notes_on_the_results": {"notes": ["Within 1.5 eV of the Fermi level the density of states, per eV and atom and averaged over about 0.1 eV, is highest (1.32) at the lower end of that range. Within 1.5 eV of the Fermi level it is lowest (0.45) at +0.60 eV."]}, "run_times": {"this_property": ["Our DFT code, r²SCAN single point with density of states (8 atoms, 8×8×8 k-mesh, 2,940-point k-mesh for the density of states): 76 s on 4 vCPUs (AMD EPYC)."]}}